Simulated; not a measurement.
{"material": "amorphous Si₇₁Y₂₉ oxynitride with 39% N", "family": "silicate glasses and oxynitrides", "design": {"base": "Si", "second": "Y", "second_percent": 29, "third": null, "third_percent": 0, "fourth": null, "fourth_percent": 0, "nitrogen": 39}, "nominal_atomic_percent": {"N": 23.72, "O": 37.1, "Si": 27.82, "Y": 11.36}, "method": "One cell of this glass, which learned potentials quenched from the melt and DFT then relaxed. One cell's values scatter about the glass's. Springs kept the hot anions from pairing. So fast a quench leaves more disorder than a real glass has, and the composition may really crystallise or unmix. VASP then calculated the cells in r²SCAN+rVV10 at one k-point, without spin. A learned potential proposes how the ions follow a strain or a field, and directions in which it slides are pinned. That can leave one cell's modulus a fifth too high. The moduli are Voigt's averages, an upper bound. Neighbours are counted within 1.32 times the cation's usual distance to its three nearest anions, and their means are over the cations. The mean bond length averages each kind of bond's median. The formation energy is from the elements' crystals and molecules, with no correction. The electrons' responses are plain r²SCAN's. The spectrum is of independent electrons on a finer mesh, with the empty bands raised by HSE06's shift. Tauc's line is fitted where α is 30,000 to 200,000 per cm, and no gap is given where it ends well below the cells' lowest transitions. The index is at 633 nm, from ε∞ in a finite field, with that spectrum's dispersion.", "check_against_measurements": {"summary": "Against measurements on dense films and bulk glasses of oxides and oxynitrides, this method's mean error, and its root-mean-square error in a change, were: density 1% low and 5% (45 cases); Young's modulus 18% low and 21% (29 cases); index 1% high and 3% (34 cases); dielectric constant κ 3% low and 37% (76 cases); Tauc gap 13% low and 23% (31 cases, and 1 with no value). Over amorphous materials of all sorts, they were 1% high and 2% for 50 bond lengths, and 1% high and 13% for 53 coordination numbers. No formation energy or thermal conductivity was compared.", "properties": {"density": {"bar": "met", "least_change_taken_as_resolved": "12%"}, "Young's modulus": {"bar": "missed, with an error in a change of 21% (23% among films), against a bar of 11% and 64% for predicting no change", "least_change_taken_as_resolved": "26%"}, "refractive index": {"bar": "missed, with an error in a change of 4.1% among films, against a bar of 3.5% and 19% for predicting no change", "least_change_taken_as_resolved": "7%"}, "dielectric constant κ": {"bar": "missed, with an error in a change of 37% (45% among films), against a bar of 15% and 90% for predicting no change", "least_change_taken_as_resolved": "45%"}, "Tauc gap": {"bar": "missed, with an error in a change of 23%, against a bar of 9% and 39% for predicting no change", "least_change_taken_as_resolved": "26%"}, "mean bond length": {"bar": "missed, with an error in a change of 2.7% among films, against a bar of 2% and 22% for predicting no change", "least_change_taken_as_resolved": "4%"}, "mean coordination number": {"bar": "missed, with an error in a change of 13% (15% among films), against a bar of 10% and 69% for predicting no change", "least_change_taken_as_resolved": "17%"}}}, "atoms_in_the_cell": {"N": 23, "O": 36, "Si": 27, "Y": 11}, "density_g_per_cm3": 3.527, "youngs_modulus_gpa": 106.73, "mean_coordination": 4.553, "mean_bond_length_angstrom": 1.915, "formation_energy_ev_per_atom": -2.434, "static_dielectric_constant": 10.11, "refractive_index": 1.859, "tauc_gap_ev": 4.946, "bulk_modulus_gpa": 85.032, "shear_modulus_gpa": 41.342, "electronic_dielectric_constant": 3.369, "hse06_gap_between_levels_at_gamma_ev": 4.42, "failures": [], "structure_from_the_learned_potential": {"cubic_cell_side_angstrom": 10.751, "positions_angstrom": {"N": [[5.016, 8.514, 1.286], [8.243, 1.779, 7.195], [9.072, 3.76, 4.572], [2.39, 6.82, 3.382], [4.857, 9.756, 3.977], [3.325, 10.502, 6.144], [10.12, 10.665, 3.122], [9.506, 7.646, 7.081], [0.769, 8.93, 8.468], [0.792, 5.091, 4.923], [5.533, 0.717, 1.071], [1.565, 7.789, 5.737], [3.665, 6.178, 1.168], [6.637, 4.773, 3.456], [7.087, 3.243, 1.114], [10.512, 3.786, 10.437], [9.835, 4.646, 7.712], [7.813, 0.982, 10.06], [6.751, 3.934, 6.11], [8.758, 9.971, 8.549], [5.93, 1.052, 6.108], [9.27, 9.508, 0.55], [1.755, 1.771, 9.854]], "O": [[8.04, 0.833, 1.889], [1.822, 8.413, 1.086], [4.927, 7.325, 9.534], [8.084, 6.241, 5.111], [8.565, 5.734, 1.318], [3.985, 5.711, 5.789], [10.502, 1.26, 0.851], [3.274, 8.033, 7.787], [4.217, 2.84, 10.277], [8.138, 8.913, 5.288], [4.015, 1.26, 8.113], [10.441, 7.361, 3.735], [9.904, 6.356, 9.493], [0.965, 6.094, 0.936], [3.807, 4.045, 8.024], [1.172, 6.357, 7.881], [10.682, 4.186, 2.381], [6.157, 5.881, 0.499], [5.312, 7.205, 3.687], [1.408, 2.572, 6.934], [4.068, 9.778, 9.934], [6.631, 7.211, 6.961], [3.119, 1.396, 1.424], [7.126, 8.913, 2.86], [2.02, 10.197, 3.891], [6.616, 9.413, 10.281], [0.572, 2.527, 4.314], [6.024, 2.872, 8.303], [7.926, 4.604, 9.744], [3.652, 1.378, 3.741], [10.192, 1.524, 8.85], [2.043, 3.632, 1.048], [5.289, 9.592, 7.7], [6.15, 1.844, 3.29], [4.664, 3.314, 2.28], [10.522, 10.421, 6.595]], "Si": [[4.748, 0.24, 6.942], [0.162, 2.091, 10.214], [1.057, 6.685, 4.434], [2.8, 2.432, 0.197], [7.087, 1.545, 0.736], [1.666, 7.899, 7.427], [4.464, 2.733, 8.691], [6.725, 2.386, 6.824], [9.506, 4.693, 9.391], [6.337, 3.36, 2.651], [10.236, 6.278, 7.824], [10.631, 3.977, 3.986], [8.118, 9.969, 10.141], [0.652, 4.493, 0.991], [5.266, 9.92, 0.337], [10.015, 9.264, 7.661], [4.564, 1.611, 2.346], [4.924, 6.961, 0.436], [7.444, 4.872, 0.547], [7.647, 4.582, 4.841], [7.987, 7.554, 6.168], [3.483, 10.665, 4.469], [4.45, 8.696, 8.769], [5.517, 8.617, 2.906], [9.482, 0.088, 1.621], [2.289, 6.991, 1.687], [8.635, 0.972, 8.561]], "Y": [[1.732, 0.687, 7.803], [3.853, 7.913, 5.333], [1.219, 1.185, 2.809], [0.163, 8.091, 10.617], [5.595, 5.324, 7.343], [2.132, 4.579, 6.698], [0.037, 9.378, 4.662], [4.24, 5.353, 3.282], [8.315, 7.022, 3.014], [7.138, 10.736, 4.268], [10.033, 2.76, 6.394]]}}, "structure_relaxed_by_dft": {"cubic_cell_side_angstrom": 10.744, "positions_angstrom": {"N": [[4.992, 8.51, 1.274], [8.23, 1.747, 7.161], [9.082, 3.773, 4.583], [2.401, 6.837, 3.376], [4.83, 9.753, 3.957], [3.319, 10.483, 6.135], [10.073, 10.709, 3.149], [9.48, 7.634, 7.077], [0.769, 8.895, 8.459], [0.815, 5.105, 4.906], [5.512, 0.712, 1.073], [1.579, 7.808, 5.722], [3.652, 6.16, 1.138], [6.644, 4.765, 3.462], [7.079, 3.251, 1.115], [10.503, 3.779, 10.432], [9.801, 4.643, 7.714], [7.791, 0.977, 10.048], [6.765, 3.947, 6.121], [8.766, 9.959, 8.562], [5.904, 1.072, 6.077], [9.244, 9.504, 0.576], [1.746, 1.728, 9.862]], "O": [[8.012, 0.842, 1.889], [1.826, 8.406, 1.07], [4.948, 7.306, 9.516], [8.086, 6.254, 5.096], [8.607, 5.71, 1.331], [4.003, 5.682, 5.761], [10.466, 1.26, 0.849], [3.279, 8.009, 7.777], [4.223, 2.807, 10.272], [8.126, 8.927, 5.292], [4.018, 1.248, 8.104], [10.433, 7.375, 3.732], [9.916, 6.355, 9.49], [0.941, 6.082, 0.977], [3.811, 4.039, 8.029], [1.171, 6.327, 7.823], [10.728, 4.071, 2.391], [6.187, 5.914, 0.556], [5.327, 7.199, 3.67], [1.418, 2.56, 6.97], [4.056, 9.763, 9.898], [6.589, 7.217, 6.923], [3.104, 1.383, 1.443], [7.113, 8.928, 2.846], [1.99, 10.235, 3.873], [6.598, 9.402, 10.262], [0.6, 2.533, 4.39], [6.031, 2.859, 8.292], [7.907, 4.625, 9.743], [3.649, 1.402, 3.762], [10.163, 1.545, 8.837], [2.063, 3.636, 1.01], [5.288, 9.577, 7.665], [6.142, 1.844, 3.284], [4.656, 3.318, 2.274], [10.522, 10.414, 6.601]], "Si": [[4.745, 0.24, 6.919], [0.154, 2.081, 10.208], [1.072, 6.702, 4.427], [2.801, 2.405, 0.197], [7.064, 1.552, 0.731], [1.669, 7.881, 7.411], [4.472, 2.718, 8.685], [6.72, 2.386, 6.8], [9.492, 4.694, 9.391], [6.329, 3.362, 2.655], [10.224, 6.265, 7.809], [10.643, 3.976, 4.01], [8.103, 9.959, 10.144], [0.656, 4.474, 0.995], [5.242, 9.913, 0.325], [10.008, 9.246, 7.662], [4.555, 1.608, 2.356], [4.918, 6.952, 0.433], [7.451, 4.874, 0.567], [7.652, 4.591, 4.843], [7.97, 7.558, 6.158], [3.462, 10.666, 4.46], [4.463, 8.675, 8.744], [5.502, 8.621, 2.889], [9.453, 0.096, 1.634], [2.293, 6.982, 1.684], [8.61, 0.965, 8.545]], "Y": [[1.741, 0.656, 7.802], [3.892, 7.907, 5.337], [1.192, 1.247, 2.822], [0.148, 8.09, 10.637], [5.592, 5.316, 7.356], [2.169, 4.541, 6.656], [0.035, 9.393, 4.657], [4.236, 5.354, 3.281], [8.312, 7.038, 2.992], [7.159, 10.74, 4.249], [10.035, 2.746, 6.417]]}}, "run_times": ["melt and quench on the learned potential PET-MAD-S 1.6, 6 runs (97 atoms): 9,827 to 10,267 s each on 4 vCPUs (AMD EPYC).", "r²SCAN+rVV10 relaxation in VASP, 6 runs (97 atoms): 265 to 501 s each on 16 vCPUs (AMD EPYC, Intel Xeon).", "r²SCAN response to a field in VASP, 4 runs (97 atoms): 744 to 1,612 s each on 16 vCPUs (AMD EPYC, Intel Xeon).", "r²SCAN+rVV10 force constants in VASP, 4 runs (97 atoms): 386 to 659 s each on 16 vCPUs (AMD EPYC, Intel Xeon).", "r²SCAN+rVV10 elastic constants in VASP, 6 runs (97 atoms): 555 to 959 s each on 16 vCPUs (AMD EPYC, Intel Xeon).", "HSE06 levels in VASP, 4 runs (97 atoms): 99 to 200 s each on 16 vCPUs (AMD EPYC, Intel Xeon).", "r²SCAN optical spectrum in VASP, 4 runs (97 atoms): 373 to 666 s each on 16 vCPUs (AMD EPYC, Intel Xeon)."]}